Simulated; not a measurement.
{"formula": "Ru2AlP", "space_group": "Cmcm", "property": "Mössbauer parameters", "of": {"nucleus": "99Ru"}, "method": {"name": "r²SCAN", "program": "dft", "known_error": "In our tests its isomer shifts missed 11 measured ones by 0.06 mm/s on average, of a range of 1.9."}, "notes": ["The parameters are for atoms at rest. Velocities are for the γ ray of 89.4 keV. The coupling is eQVzz, for the excited level's tabulated quadrupole moment Q of +231 mb (Stone, IAEA, INDC(NDS)-0833, 2021).", "The isomer shift is against Ru metal, from the density at the nucleus by a straight line that is fitted to the measured shifts of 11 sites. Four of those are complex ions, which we calculated in salts of our own choice. We haven't compared this nucleus's calculated couplings with measured ones."], "values": {"sites": {"Ru": {"isomer_shift_mm_per_s": -0.51, "quadrupole_coupling_mm_per_s": -0.03, "Vzz_1e21_V_per_m2": -0.34, "asymmetry": 0.56, "Vzz_axis": "at 41° to its shortest bond (to P)"}}}, "structure": {"cell": {"a": 3.078, "b": 11.938, "c": 5.857}, "sites": [["Ru", "8f", 0, 0.1306, 0.003], ["Al", "4c", 0, 0.4966, 0.25], ["P", "4c", 0, 0.7165, 0.25]], "relaxed_in": "r²SCAN", "starting_structure": "a guess, made by putting other elements into another crystal's structure, and relaxing or resizing it with learned potentials"}, "ground_state": {"method": "r²SCAN", "program": "dft", "energy_above_hull_meV_per_atom": 16, "magnetic_order": "none"}, "notes_on_the_results": {"notes": ["By Löwdin's projections, Ru's d orbitals hold 7.55 electrons, and dxy + dx²−y² − (dxz + dyz)/2 − dz² is +0.07, with z along the axis of Vzz. These counts move charge from anions to cations, so they compare only between sites with like neighbours, and to about 0.03 electron. A positive imbalance makes Vzz more positive, but uneven p orbitals, which aren't counted, often outweigh it."]}, "run_times": {"this_property": ["r²SCAN single point with electric field gradients, 2 runs (8 atoms): 7 s (1,764 k-points) and 18 s (3,888 k-points) on 16 vCPUs (AMD EPYC).", "r²SCAN single point (8 atoms, 1,125 k-points): 25 s on 4 vCPUs (AMD EPYC).", "Together these used 8.3 vCPU-minutes."]}}